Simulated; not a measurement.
{"formula": "C2P4O4S4F4", "space_group": "P2/c", "property": "refractive index and optical absorption", "method": {"name": "r²SCAN+rVV10 by independent particles, moved to HSE06's gap, without excitons, local fields, phonons or spin–orbit coupling", "program": "dft", "known_error": "In our tests on three crystals of molecules or rare-gas atoms the refractive index was 6 to 9% too high, partly because their relaxed cells are denser than the measured ones."}, "notes": ["Local fields, which are strong in a molecule or a molecular ion, would lower the index most along its bonds, and can halve the birefringence, though they hardly changed a carbonate's.", "The onsets rest on HSE06's gap, which is too narrow in such crystals, and leave out excitons, which lower a real edge and so take back much of that error, or reverse it. In our two tests, that gap lay 0.3 and 0.4 eV above the measured edge of absorption.", "Coordinates of k are in the reciprocal axes of the conventional cell.", "The remaining notes are on the crystal's structure and ground state.", "In a crystal of molecules, the gap in r²SCAN+rVV10 was typically 35 to 45% narrower than by G₀W₀ in our tests."], "values": {"refractive_index_at_long_wavelengths": 1.8, "electronic_permittivity": 3.24, "refractive_index_at_589_nm": 1.84, "refractive_index_at_589_nm_by_polarisation": {"perpendicular to the bc plane": 1.76, "along c": 1.87, "along b": 1.89}, "birefringence_at_long_wavelengths": 0.109, "birefringence_at_589_nm": 0.126, "abbe_number": 27, "onset_of_direct_absorption_at_1_per_μm_eV": 5.15, "onset_above_band_gap_eV": 0.19, "onset_of_direct_absorption_at_10_per_μm_eV": 5.21, "direct_absorption_at_589_nm_per_μm": 0, "efficiency_of_an_ideal_solar_cell_0.5_μm_thick_by_direct_absorption_percent": 0.0}, "structure": {"cell": {"a": 8.189, "b": 6.322, "c": 13.625, "beta": 114.84}, "sites": [["C", "4g", 0.2693, 0.2384, 0.3206], ["P", "4g", 0.1279, 0.4138, 0.365], ["P", "4g", 0.1324, 0.0643, 0.2029], ["O", "2e", 0, 0.5192, 0.25], ["O", "2e", 0, 0.9586, 0.25], ["O", "4g", 0.0038, 0.2394, 0.1191], ["S", "4g", 0.2455, 0.398, 0.9794], ["S", "4g", 0.2545, 0.1215, 0.6497], ["F", "4g", 0.3726, 0.1139, 0.4045], ["F", "4g", 0.3767, 0.3621, 0.2919]], "relaxed_in": "r²SCAN+rVV10", "starting_structure": "a measured one from the Crystallography Open Database"}, "ground_state": {"method": "r²SCAN+rVV10", "program": "dft", "energy_above_hull_meV_per_atom": 358, "magnetic_order": "none"}, "notes_on_the_results": {"notes": ["Every transition is moved up by 0.76 eV, which makes the least direct gap 5.10 eV, as in HSE06. The band gap in HSE06 is 4.96 eV, and without phonons nothing is absorbed between the two.", "The transition across r²SCAN+rVV10's least direct gap, at the zone-boundary point k = (0, 0.5, 0), is forbidden or nearly so: its Kane energy 2|p|²/m is under 0.01 eV. The first transition at that point whose mean Kane energy is 1 eV or more lies 0.07 eV higher.", "The polarisations' onsets lie close together: their spread, from where one reaches 1 per μm to where all do, is 0.05 eV.", "Up to 12 eV, the mean ε₂, smoothed by 0.1 eV, has peaks of 5.5 at 6.4 eV, 1.6 at 7.6 eV and 4.8 at 9.8 eV."]}, "run_times": {"this_property": ["HSE06 single point with band energies (36 atoms, 12 k-points, bands at 8 k-points): 52 s on 16 vCPUs (Intel Xeon).", "r²SCAN+rVV10 single point with independent-particle optics (36 atoms, 32 k-points, 16-point k-mesh for the optics, 231 bands, k·p interpolation between the k-points): 79 s on 16 vCPUs (Intel Xeon).", "r²SCAN+rVV10 single point with independent-particle optics (36 atoms, 32 k-points, 1 k-point for the optics, 69 empty bands): 34 s on 16 vCPUs (Intel Xeon).", "Together these used 44 vCPU-minutes."]}}